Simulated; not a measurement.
{"formula": "ZrCoIrSn", "space_group": "F-43m", "property": "relaxed structure and formation energy", "method": {"name": "r²SCAN", "program": "dft", "known_error": "On magnetic metals in our tests, it missed measured formation enthalpies by 0.08 eV per atom and volumes by 2% on average. Its competing phases and elements may have used any of our builds. Put on one zero, their energies agreed within 0.13 meV per atom in nine of ten, but about one magnetic run in fifty ended in another state."}, "notes": ["A learned potential took the relaxation's first steps, and DFT finished it. No distortion of lower symmetry was looked for, except any that an order of spins or orbitals brings, so the crystal may be unstable against one.", "The values with spin–orbit coupling rest on a further run, with no atom moved and the spins started along c. All the others leave it out.", "The hull is built from a list of measured and predicted phases of these elements, in the same method. Most of those were relaxed by a learned potential and then loosely by DFT, which in a few left the potential's cell as it was.", "In our tests the cohesive energies of 22 transition metals missed by 0.4 eV per atom on average, and a compound carries its elements' errors in proportion.", "Our list of phases has no other structure of this formula, so none was compared.", "r²SCAN puts the magnetic metals Cr, Fe and Co too low in energy beside many of their compounds, so one that has been made can seem unstable, most of all where that element is among its competing phases. In our tests, the formation energies of CoSb, Co₂P, Zr₂Co, HfCo₂, FeGe, FeSi and Cr₃Si lay about 0.1 to 0.2 eV per atom above measured ones, but those of Pt's alloys with Cr or Fe (CrPt₃, FePt, FePt₃ and Fe₃Pt) lay about as far below.", "r²SCAN can give a metal moments that are too large, or that the real one lacks, and can choose the wrong order."], "caution": "Some of these results are doubtful; see the notes after them.", "values": {"formation_energy_eV_per_atom": -0.589, "energy_above_hull_meV_per_atom": 35, "cohesive_energy_eV_per_atom": 5.79, "band_gap_eV": 0.0, "states_at_fermi_level_per_eV_per_atom": 0.04, "unenhanced_sommerfeld_coefficient_mJ_per_K2_per_mol_of_atoms": 0.08, "density_g_per_cm3": 11.49, "volume_Å3_per_atom": 16.66, "magnetic_order": "ferromagnetic", "kind_of_order_is_decided_in_this_method": true, "net_moment_μB_per_formula_unit": 2.0, "formation_energy_with_spin_orbit_eV_per_atom": -0.58, "band_gap_with_spin_orbit_eV": 0.12, "dimensions_of_bonding": 3, "is_polar": false, "nearest_neighbours_Å": {"Co–Sn": 2.79, "Zr–Co": 2.79, "Zr–Ir": 2.79}, "neighbours": {"Zr": "4 Co at 2.79 Å, 4 Ir at 2.79 Å and 6 Sn at 3.22 Å", "Co": "4 Zr at 2.79 Å, 4 Sn at 2.79 Å and 6 Ir at 3.22 Å", "Ir": "4 Zr at 2.79 Å, 4 Sn at 2.79 Å and 6 Co at 3.22 Å", "Sn": "4 Co at 2.79 Å, 4 Ir at 2.79 Å and 6 Zr at 3.22 Å"}, "lowest_mixture_of_other_formulas": [{"formula": "ZrIrSn", "space_group": "P-62c", "share_of_atoms": 0.75, "formation_energy_eV_per_atom": -0.832, "structure_is_from": "the Materials Project"}, {"formula": "Co", "share_of_atoms": 0.25}], "energy_above_that_mixture_meV_per_atom": 35}, "structure": {"cell": {"a": 6.435}, "sites": [["Zr", "4a", 0, 0, 0], ["Co", "4c", 0.25, 0.25, 0.25], ["Ir", "4d", 0.75, 0.75, 0.75], ["Sn", "4b", 0.5, 0.5, 0.5]], "relaxed_in": "r²SCAN", "before_relaxation": {"source": "a calculated one from the Open Quantum Materials Database", "space_group": "F-43m", "cell": {"a": 6.462}, "sites": [["Zr", "4a", 0, 0, 0], ["Co", "4c", 0.25, 0.25, 0.25], ["Ir", "4d", 0.75, 0.75, 0.75], ["Sn", "4b", 0.5, 0.5, 0.5]]}}, "notes_on_the_results": {"notes": ["The states at the Fermi level are averaged over about 0.1 eV. Its bands overlap so little that this average may be what gives it most of them, so they and the Sommerfeld coefficient are only rough.", "The formation energy is relative to ω-Zr (lower in r²SCAN than its usual form), ferromagnetic fcc Co (lower in r²SCAN than its usual form), fcc Ir and grey Sn.", "Any gap is under 0.05 eV, as the valence and conduction bands touch or nearly do."]}, "run_times": {"relaxation_and_ground_state": ["The learned potential PET-OMat, first guess at the structure, which DFT may not use (4 atoms): 8 s on 4 vCPUs (AMD EPYC).", "r²SCAN single point, 11 runs: from 4 s (4 atoms, 6×6×6 k-mesh, light settings) to 23 s (16 atoms, 128 k-points, spin-polarised) on 4 vCPUs (AMD EPYC), summing to 2.0 min.", "r²SCAN relaxation (4 atoms, 7×7×7 k-mesh, spin-polarised, 4 steps): 9 s on 4 vCPUs (AMD EPYC).", "r²SCAN single point with band energies, 5 runs (4 atoms, 8×8×8 k-mesh, spin-polarised): from 6 s (bands at 2 k-points) to 18 s (bands at 335 k-points) on 4 vCPUs (AMD EPYC), summing to 49 s.", "r²SCAN single point with density of states (4 atoms, 13×13×13 k-mesh, spin-polarised): 32 s on 4 vCPUs (AMD EPYC).", "r²SCAN+SOC single point with density of states (4 atoms, 13×13×13 k-mesh): 3.3 min on 16 vCPUs (Intel Xeon).", "r²SCAN+SOC single point with band energies (4 atoms, 13×13×13 k-mesh, bands at 13 k-points): 2.1 min on 4 vCPUs (Intel Xeon).", "r²SCAN+SOC single point with band energies (4 atoms, 13×13×13 k-mesh, with a search for the band edges over many further k-points): 24 s on 16 vCPUs (AMD EPYC).", "Together these used 82 vCPU-minutes."]}}